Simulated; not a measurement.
{"material": "amorphous Sc₀.₈B₀.₂O₁.₅ on 4H-SiC", "family": "amorphous insulators on GaN and silicon carbide", "design": {"channel": "4H-SiC", "host": "Sc", "guest": "B", "share": 0.2, "nitrogen": 0}, "what": "one periodic stack of amorphous Sc₀.₈B₀.₂O₁.₅ and 4H-SiC(0001), with two interfaces", "formula": "Sc32B8C120H24O72Si120", "method": "Quenched from the melt with the learned potential PET-MAD, and partly relaxed in r²SCAN with the channel's inner planes held. The barriers use this stack's line-up, HSE06 edges for the channel, and dielectric-dependent PBE0 edges for the vibrating glass. The channel is two mirrored halves, whose backs are capped with hydrogen and face each other across a gap.", "check_against_measurements": {"summary": "Barriers for holes were compared with 18 photoemission values from three groups, mostly of simple oxides on GaN. A change of insulator within one group's values was 0.63 eV off, against 1.03 eV for predicting no change, but among the metal oxides alone it was hardly better than predicting no change. Barriers for electrons failed the same check (1.6 eV off, no better than no change), and oxynitrides, the interface's own dipole and the other properties are unchecked.", "properties": {"barrier for holes": {"bar": "missed, with an error in a change of 0.63 eV, where 0.5 was allowed and predicting no change gives 1.03", "least_change_taken_as_resolved": "0.65 eV"}}, "failed": {"barrier for electrons": "an error in a change of 1.63 eV, against a bar of 0.50 and 1.60 for predicting no change"}}, "known_limit": "Against 12 measured cases on GaN and SiC, ten of this method's conduction edges were within about 0.8 eV, as often high as low. MgO's was about 3 eV too low, and that of an oxide of Al and Ti 1.5 eV too high. So a change in the barrier for electrons between insulators was no better than predicting none.", "caveats": ["By our own rule, a cell is partly crystallised if its cations' strongest Bragg peak is over half a perfect crystal's. Glassy ones have 0.15 to 0.4 of it, and some lie between.", "The hybrid's gaps of these glasses can miss those of real films by about 2 eV either way. Silica's is 9.9 eV against a measured 8.9 (Afanas'ev and Stesmans, 2000), and MgO's barriers on GaN are 2.3 eV for holes and 0.1 for electrons, against a measured 1.2 and 2.8 (Supardan and colleagues, 2019)."], "quench_ps": 13.8, "partly_crystallised": false, "strongest_bragg_peak_of_the_cations": 0.248, "barriers_ev": {"electrons": 0.767, "holes": 2.527}, "r2scan_gap_at_one_k_point_ev": 2.602, "largest_force_left_ev_angstrom": 0.182, "structure_from_learned_potential": {"lattice_angstrom": [[9.228, 5.328, 0.0], [-9.228, 5.328, 0.0], [0.0, 0.0, 47.709]], "sites_fractional": [["Si", 0.0012, 0.5055, 0.5751], ["Si", 0.1698, 0.8369, 0.5735], ["Si", 0.0013, 0.0088, 0.5737], ["Si", 0.1685, 0.3365, 0.5755], ["Si", 0.3316, 0.6688, 0.5752], ["Si", 0.339, 0.1728, 0.5756], ["Si", 0.501, 0.5036, 0.5755], ["Si", 0.6652, 0.8358, 0.5729], ["Si", 0.5031, 0.0031, 0.5739], ["Si", 0.6678, 0.339, 0.5759], ["Si", 0.8327, 0.671, 0.5738], ["Si", 0.8335, 0.1754, 0.5723], ["C", 0.1668, 0.6692, 0.5611], ["C", 0.3352, 0.0043, 0.5613], ["C", 0.1704, 0.1714, 0.5616], ["C", 0.3348, 0.5031, 0.5621], ["C", 0.4982, 0.8339, 0.5609], ["C", 0.5028, 0.339, 0.562], ["C", 0.6656, 0.6686, 0.5609], ["C", 0.8331, 0.0053, 0.5608], ["C", 0.6664, 0.1729, 0.5607], ["C", 0.8343, 0.504, 0.5617], ["C", 0.0015, 0.839, 0.5617], ["C", 0.0037, 0.3398, 0.5613], ["Si", 0.1666, 0.6668, 0.5217], ["Si", 0.3336, 0.001, 0.5218], ["Si", 0.1677, 0.1676, 0.5219], ["Si", 0.3337, 0.5004, 0.5222], ["Si", 0.4991, 0.8329, 0.5216], ["Si", 0.5005, 0.3344, 0.5221], ["Si", 0.6659, 0.6662, 0.5215], ["Si", 0.8333, 0.0008, 0.5213], ["Si", 0.6662, 0.1681, 0.5215], ["Si", 0.8333, 0.5002, 0.522], ["Si", 0.0004, 0.8344, 0.5217], ["Si", 0.0011, 0.3349, 0.5217], ["C", 0.1667, 0.5, 0.5085], ["C", 0.3333, 0.8333, 0.5085], ["C", 0.1667, 1.0, 0.5085], ["C", 0.3333, 0.3333, 0.5085], ["C", 0.5, 0.6667, 0.5085], ["C", 0.5, 0.1667, 0.5085], ["C", 0.6667, 0.5, 0.5085], ["C", 0.8333, 0.8333, 0.5085], ["C", 0.6667, 1.0, 0.5085], ["C", 0.8333, 0.3333, 0.5085], ["C", 0.0, 0.6667, 0.5085], ["C", 0.0, 0.1667, 0.5085], ["Si", 0.1667, 0.5, 0.4689], ["Si", 0.3333, 0.8333, 0.4689], ["Si", 0.1667, 1.0, 0.4689], ["Si", 0.3333, 0.3333, 0.4689], ["Si", 0.5, 0.6667, 0.4689], ["Si", 0.5, 0.1667, 0.4689], ["Si", 0.6667, 0.5, 0.4689], ["Si", 0.8333, 0.8333, 0.4689], ["Si", 0.6667, 1.0, 0.4689], ["Si", 0.8333, 0.3333, 0.4689], ["Si", 0.0, 0.6667, 0.4689], ["Si", 0.0, 0.1667, 0.4689], ["C", 0.1667, 0.6667, 0.4556], ["C", 0.3333, 0.0, 0.4556], ["C", 0.1667, 0.1667, 0.4556], ["C", 0.3333, 0.5, 0.4556], ["C", 0.5, 0.8333, 0.4556], ["C", 0.5, 0.3333, 0.4556], ["C", 0.6667, 0.6667, 0.4556], ["C", 0.8333, 0.0, 0.4556], ["C", 0.6667, 0.1667, 0.4556], ["C", 0.8333, 0.5, 0.4556], ["C", 0.0, 0.8333, 0.4556], ["C", 0.0, 0.3333, 0.4556], ["Si", 0.1667, 0.6667, 0.4161], ["Si", 0.3333, 0.0, 0.4161], ["Si", 0.1667, 0.1667, 0.4161], ["Si", 0.3333, 0.5, 0.4161], ["Si", 0.5, 0.8333, 0.4161], ["Si", 0.5, 0.3333, 0.4161], ["Si", 0.6667, 0.6667, 0.4161], ["Si", 0.8333, 0.0, 0.4161], ["Si", 0.6667, 0.1667, 0.4161], ["Si", 0.8333, 0.5, 0.4161], ["Si", 0.0, 0.8333, 0.4161], ["Si", 0.0, 0.3333, 0.4161], ["C", 1.0, 0.5, 0.403], ["C", 0.1667, 0.8333, 0.403], ["C", 0.0, 0.0, 0.403], ["C", 0.1667, 0.3333, 0.403], ["C", 0.3333, 0.6667, 0.403], ["C", 0.3333, 0.1667, 0.403], ["C", 0.5, 0.5, 0.403], ["C", 0.6667, 0.8333, 0.403], ["C", 0.5, 1.0, 0.403], ["C", 0.6667, 0.3333, 0.403], ["C", 0.8333, 0.6667, 0.403], ["C", 0.8333, 0.1667, 0.403], ["Si", 1.0, 0.5, 0.3633], ["Si", 0.1667, 0.8333, 0.3633], ["Si", 0.0, 0.0, 0.3633], ["Si", 0.1667, 0.3333, 0.3633], ["Si", 0.3333, 0.6667, 0.3633], ["Si", 0.3333, 0.1667, 0.3633], ["Si", 0.5, 0.5, 0.3633], ["Si", 0.6667, 0.8333, 0.3633], ["Si", 0.5, 1.0, 0.3633], ["Si", 0.6667, 0.3333, 0.3633], ["Si", 0.8333, 0.6667, 0.3633], ["Si", 0.8333, 0.1667, 0.3633], ["C", 0.1667, 0.6667, 0.3501], ["C", 0.3333, 0.0, 0.3501], ["C", 0.1667, 0.1667, 0.3501], ["C", 0.3333, 0.5, 0.3501], ["C", 0.5, 0.8333, 0.3501], ["C", 0.5, 0.3333, 0.3501], ["C", 0.6667, 0.6667, 0.3501], ["C", 0.8333, 0.0, 0.3501], ["C", 0.6667, 0.1667, 0.3501], ["C", 0.8333, 0.5, 0.3501], ["C", 0.0, 0.8333, 0.3501], ["C", 0.0, 0.3333, 0.3501], ["H", 0.1667, 0.6667, 0.3277], ["H", 0.3333, 0.0, 0.3277], ["H", 0.1667, 0.1667, 0.3277], ["H", 0.3333, 0.5, 0.3277], ["H", 0.5, 0.8333, 0.3277], ["H", 0.5, 0.3333, 0.3277], ["H", 0.6667, 0.6667, 0.3277], ["H", 0.8333, 0.0, 0.3277], ["H", 0.6667, 0.1667, 0.3277], ["H", 0.8333, 0.5, 0.3277], ["H", 0.0, 0.8333, 0.3277], ["H", 0.0, 0.3333, 0.3277], ["Si", 0.9949, 0.499, 0.9997], ["Si", 0.168, 0.8338, 0.0004], ["Si", 0.9977, 0.9987, 0.0015], ["Si", 0.1682, 0.3371, 0.0], ["Si", 0.334, 0.6654, 0.9978], ["Si", 0.3319, 0.1675, 0.0005], ["Si", 0.4997, 0.5002, 0.9989], ["Si", 0.6674, 0.8395, 0.9991], ["Si", 0.4983, 0.0029, 0.999], ["Si", 0.6724, 0.3351, 0.0], ["Si", 0.8317, 0.6663, 0.9995], ["Si", 0.8313, 0.1623, 0.0006], ["C", 0.166, 0.6649, 0.0118], ["C", 0.3325, 0.001, 0.0134], ["C", 0.1654, 0.168, 0.0133], ["C", 0.3343, 0.5011, 0.0132], ["C", 0.4983, 0.8348, 0.0119], ["C", 0.5023, 0.3336, 0.0121], ["C", 0.6658, 0.6697, 0.0118], ["C", 0.8332, 0.9994, 0.0142], ["C", 0.6664, 0.1662, 0.0131], ["C", 0.8327, 0.502, 0.0139], ["C", 0.0001, 0.8326, 0.0133], ["C", 0.9981, 0.3327, 0.0123], ["Si", 0.1667, 0.6661, 0.0521], ["Si", 0.3333, 0.0001, 0.0528], ["Si", 0.1666, 0.1671, 0.0529], ["Si", 0.3337, 0.5006, 0.0525], ["Si", 0.4995, 0.8333, 0.052], ["Si", 0.5006, 0.3335, 0.0523], ["Si", 0.6663, 0.6674, 0.0521], ["Si", 0.833, 0.9996, 0.0532], ["Si", 0.6664, 0.1664, 0.0527], ["Si", 0.8332, 0.5005, 0.053], ["Si", 0.9999, 0.8329, 0.0528], ["Si", 0.9997, 0.3333, 0.0524], ["C", 0.1667, 0.5, 0.0659], ["C", 0.3333, 0.8333, 0.0659], ["C", 0.1667, 1.0, 0.0659], ["C", 0.3333, 0.3333, 0.0659], ["C", 0.5, 0.6667, 0.0659], ["C", 0.5, 0.1667, 0.0659], ["C", 0.6667, 0.5, 0.0659], ["C", 0.8333, 0.8333, 0.0659], ["C", 0.6667, 1.0, 0.0659], ["C", 0.8333, 0.3333, 0.0659], ["C", 0.0, 0.6667, 0.0659], ["C", 0.0, 0.1667, 0.0659], ["Si", 0.1667, 0.5, 0.1056], ["Si", 0.3333, 0.8333, 0.1056], ["Si", 0.1667, 1.0, 0.1056], ["Si", 0.3333, 0.3333, 0.1056], ["Si", 0.5, 0.6667, 0.1056], ["Si", 0.5, 0.1667, 0.1056], ["Si", 0.6667, 0.5, 0.1056], ["Si", 0.8333, 0.8333, 0.1056], ["Si", 0.6667, 1.0, 0.1056], ["Si", 0.8333, 0.3333, 0.1056], ["Si", 0.0, 0.6667, 0.1056], ["Si", 0.0, 0.1667, 0.1056], ["C", 0.1667, 0.6667, 0.1188], ["C", 0.3333, 0.0, 0.1188], ["C", 0.1667, 0.1667, 0.1188], ["C", 0.3333, 0.5, 0.1188], ["C", 0.5, 0.8333, 0.1188], ["C", 0.5, 0.3333, 0.1188], ["C", 0.6667, 0.6667, 0.1188], ["C", 0.8333, 0.0, 0.1188], ["C", 0.6667, 0.1667, 0.1188], ["C", 0.8333, 0.5, 0.1188], ["C", 0.0, 0.8333, 0.1188], ["C", 0.0, 0.3333, 0.1188], ["Si", 0.1667, 0.6667, 0.1583], ["Si", 0.3333, 0.0, 0.1583], ["Si", 0.1667, 0.1667, 0.1583], ["Si", 0.3333, 0.5, 0.1583], ["Si", 0.5, 0.8333, 0.1583], ["Si", 0.5, 0.3333, 0.1583], ["Si", 0.6667, 0.6667, 0.1583], ["Si", 0.8333, 0.0, 0.1583], ["Si", 0.6667, 0.1667, 0.1583], ["Si", 0.8333, 0.5, 0.1583], ["Si", 0.0, 0.8333, 0.1583], ["Si", 0.0, 0.3333, 0.1583], ["C", 1.0, 0.5, 0.1714], ["C", 0.1667, 0.8333, 0.1714], ["C", 0.0, 0.0, 0.1714], ["C", 0.1667, 0.3333, 0.1714], ["C", 0.3333, 0.6667, 0.1714], ["C", 0.3333, 0.1667, 0.1714], ["C", 0.5, 0.5, 0.1714], ["C", 0.6667, 0.8333, 0.1714], ["C", 0.5, 1.0, 0.1714], ["C", 0.6667, 0.3333, 0.1714], ["C", 0.8333, 0.6667, 0.1714], ["C", 0.8333, 0.1667, 0.1714], ["Si", 1.0, 0.5, 0.2111], ["Si", 0.1667, 0.8333, 0.2111], ["Si", 0.0, 0.0, 0.2111], ["Si", 0.1667, 0.3333, 0.2111], ["Si", 0.3333, 0.6667, 0.2111], ["Si", 0.3333, 0.1667, 0.2111], ["Si", 0.5, 0.5, 0.2111], ["Si", 0.6667, 0.8333, 0.2111], ["Si", 0.5, 1.0, 0.2111], ["Si", 0.6667, 0.3333, 0.2111], ["Si", 0.8333, 0.6667, 0.2111], ["Si", 0.8333, 0.1667, 0.2111], ["C", 0.1667, 0.6667, 0.2243], ["C", 0.3333, 0.0, 0.2243], ["C", 0.1667, 0.1667, 0.2243], ["C", 0.3333, 0.5, 0.2243], ["C", 0.5, 0.8333, 0.2243], ["C", 0.5, 0.3333, 0.2243], ["C", 0.6667, 0.6667, 0.2243], ["C", 0.8333, 0.0, 0.2243], ["C", 0.6667, 0.1667, 0.2243], ["C", 0.8333, 0.5, 0.2243], ["C", 0.0, 0.8333, 0.2243], ["C", 0.0, 0.3333, 0.2243], ["H", 0.1667, 0.6667, 0.2467], ["H", 0.3333, 0.0, 0.2467], ["H", 0.1667, 0.1667, 0.2467], ["H", 0.3333, 0.5, 0.2467], ["H", 0.5, 0.8333, 0.2467], ["H", 0.5, 0.3333, 0.2467], ["H", 0.6667, 0.6667, 0.2467], ["H", 0.8333, 0.0, 0.2467], ["H", 0.6667, 0.1667, 0.2467], ["H", 0.8333, 0.5, 0.2467], ["H", 0.0, 0.8333, 0.2467], ["H", 0.0, 0.3333, 0.2467], ["O", 0.7172, 0.55, 0.7207], ["O", 0.3447, 0.4996, 0.7056], ["Sc", 0.4573, 0.3796, 0.8142], ["Sc", 0.8733, 0.5896, 0.6914], ["Sc", 0.6859, 0.579, 0.7597], ["O", 0.8091, 0.7927, 0.7641], ["O", 0.5351, 0.6357, 0.7492], ["Sc", 0.3721, 0.0162, 0.633], ["Sc", 0.5064, 0.8435, 0.6789], ["O", 0.3115, 0.0921, 0.711], ["O", 0.8297, 0.6829, 0.608], ["O", 0.3181, 0.1621, 0.9657], ["B", 0.7262, 0.0069, 0.9517], ["B", 0.3531, 0.7442, 0.8275], ["O", 0.1633, 0.5116, 0.6594], ["Sc", 0.8567, 0.995, 0.6876], ["O", 0.5202, 0.9899, 0.7115], ["Sc", 0.3443, 0.0254, 0.9406], ["O", 0.4943, 0.5528, 0.903], ["B", 0.8372, 0.4093, 0.9516], ["O", 0.4938, 0.4951, 0.965], ["O", 0.9823, 0.8029, 0.7104], ["O", 0.1521, 0.9936, 0.9223], ["O", 0.5447, 0.1558, 0.7463], ["O", 0.8167, 0.1379, 0.9662], ["Sc", 0.2988, 0.1305, 0.7561], ["O", 0.3141, 0.6569, 0.6095], ["O", 0.3114, 0.3307, 0.6559], ["O", 0.0176, 0.5344, 0.7162], ["O", 0.6604, 0.8121, 0.7046], ["O", 0.5488, 0.6106, 0.822], ["Sc", 0.4338, 0.3372, 0.8974], ["O", 0.1805, 0.0075, 0.6477], ["O", 0.4123, 0.7117, 0.8022], ["O", 0.8305, 0.1874, 0.6066], ["O", 0.6962, 0.0209, 0.9249], ["B", 0.4399, 0.5993, 0.805], ["O", 0.5205, 0.9252, 0.7598], ["O", 0.8559, 0.3972, 0.6732], ["B", 0.0641, 0.5908, 0.7429], ["O", 0.0241, 0.7197, 0.6601], ["O", 0.6833, 0.9971, 0.6637], ["O", 0.4932, 0.355, 0.6907], ["O", 0.3571, 0.1813, 0.6096], ["O", 0.5178, 0.1737, 0.658], ["O", 0.989, 0.6391, 0.7585], ["Sc", 0.9991, 0.8404, 0.6303], ["O", 0.1739, 0.3342, 0.6097], ["Sc", 0.8376, 0.3439, 0.6329], ["Sc", 0.2943, 0.7962, 0.7777], ["O", 0.9543, 0.1931, 0.6582], ["O", 0.6431, 0.4296, 0.7912], ["Sc", 0.1669, 0.6771, 0.6391], ["O", 0.2611, 0.3143, 0.9149], ["O", 0.6962, 0.1849, 0.872], ["O", 0.6678, 0.8375, 0.6071], ["O", 0.3728, 0.6944, 0.8522], ["O", 0.3318, 0.8478, 0.6605], ["O", 0.5047, 0.5091, 0.6109], ["O", 0.1731, 0.8439, 0.9656], ["Sc", 0.6707, 0.6865, 0.6353], ["O", 0.4909, 0.0157, 0.9651], ["O", 0.3587, 0.3268, 0.7434], ["Sc", 0.2786, 0.2788, 0.7019], ["O", 0.676, 0.3486, 0.6107], ["O", 0.6793, 0.8741, 0.9649], ["Sc", 0.0072, 0.8369, 0.751], ["Sc", 0.5616, 0.5768, 0.698], ["Sc", 0.3222, 0.5062, 0.6365], ["B", 0.5261, 0.0182, 0.7393], ["Sc", 0.4781, 0.5947, 0.8637], ["O", 0.7032, 0.3435, 0.9658], ["O", 0.6809, 0.1722, 0.8195], ["Sc", 0.7953, 0.018, 0.6301], ["O", 0.0878, 0.283, 0.7252], ["O", 0.0843, 0.0898, 0.687], ["Sc", 0.0285, 0.3859, 0.689], ["O", 0.5081, 0.0019, 0.6074], ["O", 0.5006, 0.6629, 0.6591], ["Sc", 0.0035, 0.832, 0.9461], ["O", 0.8492, 0.8745, 0.6524], ["O", 0.1771, 0.3395, 0.9656], ["O", 0.2216, 0.916, 0.7613], ["O", 0.997, 0.5072, 0.6099], ["Sc", 0.5948, 0.229, 0.7868], ["O", 0.4805, 0.1807, 0.9123], ["O", 0.8406, 0.6711, 0.9655], ["Sc", 0.1539, 0.1655, 0.9431], ["Sc", 0.6755, 0.1906, 0.9152], ["Sc", 0.3592, 0.5109, 0.9409], ["Sc", 0.1492, 0.9366, 0.6875], ["Sc", 0.3164, 0.4892, 0.747], ["O", 0.9954, 0.019, 0.6083], ["Sc", 0.5185, 0.1896, 0.6997], ["O", 0.9686, 0.485, 0.9654], ["O", 0.9939, 0.9937, 0.9666], ["O", 0.866, 0.0551, 0.7301], ["Sc", 0.127, 0.1686, 0.6419], ["O", 0.0836, 0.0778, 0.7496], ["O", 0.4311, 0.3823, 0.8563], ["B", 0.0142, 0.1412, 0.7358], ["O", 0.4, 0.1855, 0.7957], ["O", 0.3347, 0.6529, 0.9639], ["O", 0.171, 0.8319, 0.6082], ["O", 0.1962, 0.6079, 0.7533], ["B", 0.6893, 0.177, 0.8459], ["O", 0.3513, 0.4672, 0.7929], ["O", 0.6898, 0.5542, 0.6622], ["Sc", 0.5157, 0.3519, 0.6453], ["O", 0.8312, 0.3857, 0.9238], ["O", 0.2833, 0.8129, 0.8194], ["Sc", 0.6772, 0.8543, 0.7455]]}, "structure_after_r2scan": {"lattice_angstrom": [[9.228, 5.328, 0.0], [-9.228, 5.328, 0.0], [0.0, 0.0, 47.709]], "sites_fractional": [["Si", 0.0002, 0.5014, 0.5748], ["Si", 0.1696, 0.8323, 0.5736], ["Si", 0.0006, 0.0036, 0.5738], ["Si", 0.1677, 0.3316, 0.5754], ["Si", 0.3311, 0.6642, 0.5752], ["Si", 0.3375, 0.1679, 0.5757], ["Si", 0.5, 0.4994, 0.5753], ["Si", 0.6648, 0.8321, 0.5735], ["Si", 0.5027, 0.9988, 0.5739], ["Si", 0.6662, 0.3349, 0.5753], ["Si", 0.8319, 0.6666, 0.5737], ["Si", 0.8327, 0.1708, 0.5729], ["C", 0.1665, 0.6654, 0.5612], ["C", 0.3348, 0.0006, 0.5615], ["C", 0.1693, 0.167, 0.5618], ["C", 0.3337, 0.4991, 0.5621], ["C", 0.4981, 0.8301, 0.5612], ["C", 0.5009, 0.3346, 0.562], ["C", 0.6652, 0.6654, 0.5611], ["C", 0.8327, 0.0017, 0.5612], ["C", 0.6663, 0.1691, 0.5609], ["C", 0.8334, 0.5003, 0.5616], ["C", 0.0012, 0.8349, 0.5618], ["C", 0.0025, 0.3355, 0.5617], ["Si", 0.1666, 0.6661, 0.5216], ["Si", 0.3335, 0.0003, 0.5218], ["Si", 0.1675, 0.1668, 0.5219], ["Si", 0.3335, 0.4998, 0.5221], ["Si", 0.4991, 0.8322, 0.5217], ["Si", 0.5002, 0.3336, 0.522], ["Si", 0.6657, 0.6658, 0.5216], ["Si", 0.8331, 0.0004, 0.5215], ["Si", 0.6663, 0.1674, 0.5216], ["Si", 0.8331, 0.4996, 0.5218], ["Si", 0.0004, 0.8338, 0.5217], ["Si", 0.0009, 0.3341, 0.5218], ["C", 0.1667, 0.5, 0.5085], ["C", 0.3333, 0.8333, 0.5085], ["C", 0.1667, 1.0, 0.5085], ["C", 0.3333, 0.3333, 0.5085], ["C", 0.5, 0.6667, 0.5085], ["C", 0.5, 0.1667, 0.5085], ["C", 0.6667, 0.5, 0.5085], ["C", 0.8333, 0.8333, 0.5085], ["C", 0.6667, 1.0, 0.5085], ["C", 0.8333, 0.3333, 0.5085], ["C", 0.0, 0.6667, 0.5085], ["C", 0.0, 0.1667, 0.5085], ["Si", 0.1667, 0.5, 0.4689], ["Si", 0.3333, 0.8333, 0.4689], ["Si", 0.1667, 1.0, 0.4689], ["Si", 0.3333, 0.3333, 0.4689], ["Si", 0.5, 0.6667, 0.4689], ["Si", 0.5, 0.1667, 0.4689], ["Si", 0.6667, 0.5, 0.4689], ["Si", 0.8333, 0.8333, 0.4689], ["Si", 0.6667, 1.0, 0.4689], ["Si", 0.8333, 0.3333, 0.4689], ["Si", 0.0, 0.6667, 0.4689], ["Si", 0.0, 0.1667, 0.4689], ["C", 0.1667, 0.6667, 0.4556], ["C", 0.3333, 0.0, 0.4556], ["C", 0.1667, 0.1667, 0.4556], ["C", 0.3333, 0.5, 0.4556], ["C", 0.5, 0.8333, 0.4556], ["C", 0.5, 0.3333, 0.4556], ["C", 0.6667, 0.6667, 0.4556], ["C", 0.8333, 0.0, 0.4556], ["C", 0.6667, 0.1667, 0.4556], ["C", 0.8333, 0.5, 0.4556], ["C", 0.0, 0.8333, 0.4556], ["C", 0.0, 0.3333, 0.4556], ["Si", 0.1667, 0.6667, 0.4161], ["Si", 0.3333, 0.0, 0.4161], ["Si", 0.1667, 0.1667, 0.4161], ["Si", 0.3333, 0.5, 0.4161], ["Si", 0.5, 0.8333, 0.4161], ["Si", 0.5, 0.3333, 0.4161], ["Si", 0.6667, 0.6667, 0.4161], ["Si", 0.8333, 0.0, 0.4161], ["Si", 0.6667, 0.1667, 0.4161], ["Si", 0.8333, 0.5, 0.4161], ["Si", 0.0, 0.8333, 0.4161], ["Si", 0.0, 0.3333, 0.4161], ["C", 1.0, 0.5, 0.403], ["C", 0.1667, 0.8333, 0.403], ["C", 0.0, 0.0, 0.403], ["C", 0.1667, 0.3333, 0.403], ["C", 0.3333, 0.6667, 0.403], ["C", 0.3333, 0.1667, 0.403], ["C", 0.5, 0.5, 0.403], ["C", 0.6667, 0.8333, 0.403], ["C", 0.5, 1.0, 0.403], ["C", 0.6667, 0.3333, 0.403], ["C", 0.8333, 0.6667, 0.403], ["C", 0.8333, 0.1667, 0.403], ["Si", 1.0, 0.5, 0.3633], ["Si", 0.1667, 0.8333, 0.3633], ["Si", 0.0, 0.0, 0.3633], ["Si", 0.1667, 0.3333, 0.3633], ["Si", 0.3333, 0.6667, 0.3633], ["Si", 0.3333, 0.1667, 0.3633], ["Si", 0.5, 0.5, 0.3633], ["Si", 0.6667, 0.8333, 0.3633], ["Si", 0.5, 1.0, 0.3633], ["Si", 0.6667, 0.3333, 0.3633], ["Si", 0.8333, 0.6667, 0.3633], ["Si", 0.8333, 0.1667, 0.3633], ["C", 0.1667, 0.6667, 0.3501], ["C", 0.3333, 0.0, 0.3501], ["C", 0.1667, 0.1667, 0.3501], ["C", 0.3333, 0.5, 0.3501], ["C", 0.5, 0.8333, 0.3501], ["C", 0.5, 0.3333, 0.3501], ["C", 0.6667, 0.6667, 0.3501], ["C", 0.8333, 0.0, 0.3501], ["C", 0.6667, 0.1667, 0.3501], ["C", 0.8333, 0.5, 0.3501], ["C", 0.0, 0.8333, 0.3501], ["C", 0.0, 0.3333, 0.3501], ["H", 0.1667, 0.6667, 0.3277], ["H", 0.3333, 0.0, 0.3277], ["H", 0.1667, 0.1667, 0.3277], ["H", 0.3333, 0.5, 0.3277], ["H", 0.5, 0.8333, 0.3277], ["H", 0.5, 0.3333, 0.3277], ["H", 0.6667, 0.6667, 0.3277], ["H", 0.8333, 0.0, 0.3277], ["H", 0.6667, 0.1667, 0.3277], ["H", 0.8333, 0.5, 0.3277], ["H", 0.0, 0.8333, 0.3277], ["H", 0.0, 0.3333, 0.3277], ["Si", 0.9957, 0.499, 0.0001], ["Si", 0.167, 0.8322, 0.0005], ["Si", 0.9975, 0.998, 0.0017], ["Si", 0.168, 0.3358, 0.0], ["Si", 0.3339, 0.6641, 0.9979], ["Si", 0.3308, 0.1663, 0.0005], ["Si", 0.4996, 0.4989, 0.9991], ["Si", 0.6673, 0.8367, 0.9997], ["Si", 0.4992, 0.003, 0.9987], ["Si", 0.6725, 0.3339, 0.0002], ["Si", 0.8308, 0.6647, 0.9998], ["Si", 0.8297, 0.1605, 0.0006], ["C", 0.1663, 0.6644, 0.0119], ["C", 0.3326, 0.0001, 0.0131], ["C", 0.1652, 0.1672, 0.0134], ["C", 0.3341, 0.5, 0.0132], ["C", 0.4984, 0.8344, 0.0117], ["C", 0.502, 0.3322, 0.0119], ["C", 0.6653, 0.6677, 0.0122], ["C", 0.833, 0.9986, 0.0143], ["C", 0.6662, 0.1655, 0.0133], ["C", 0.8325, 0.5008, 0.014], ["C", 0.9996, 0.8318, 0.0134], ["C", 0.9977, 0.3316, 0.0121], ["Si", 0.1667, 0.666, 0.0522], ["Si", 0.3334, 0.9999, 0.0527], ["Si", 0.1664, 0.1669, 0.0529], ["Si", 0.3336, 0.5003, 0.0525], ["Si", 0.4994, 0.8333, 0.0519], ["Si", 0.5006, 0.3331, 0.0523], ["Si", 0.6661, 0.6669, 0.0522], ["Si", 0.8331, 0.9996, 0.0533], ["Si", 0.6662, 0.1661, 0.0527], ["Si", 0.8331, 0.5002, 0.053], ["Si", 0.9998, 0.8327, 0.0529], ["Si", 0.9995, 0.3329, 0.0524], ["C", 0.1667, 0.5, 0.0659], ["C", 0.3333, 0.8333, 0.0659], ["C", 0.1667, 1.0, 0.0659], ["C", 0.3333, 0.3333, 0.0659], ["C", 0.5, 0.6667, 0.0659], ["C", 0.5, 0.1667, 0.0659], ["C", 0.6667, 0.5, 0.0659], ["C", 0.8333, 0.8333, 0.0659], ["C", 0.6667, 1.0, 0.0659], ["C", 0.8333, 0.3333, 0.0659], ["C", 0.0, 0.6667, 0.0659], ["C", 0.0, 0.1667, 0.0659], ["Si", 0.1667, 0.5, 0.1056], ["Si", 0.3333, 0.8333, 0.1056], ["Si", 0.1667, 1.0, 0.1056], ["Si", 0.3333, 0.3333, 0.1056], ["Si", 0.5, 0.6667, 0.1056], ["Si", 0.5, 0.1667, 0.1056], ["Si", 0.6667, 0.5, 0.1056], ["Si", 0.8333, 0.8333, 0.1056], ["Si", 0.6667, 1.0, 0.1056], ["Si", 0.8333, 0.3333, 0.1056], ["Si", 0.0, 0.6667, 0.1056], ["Si", 0.0, 0.1667, 0.1056], ["C", 0.1667, 0.6667, 0.1188], ["C", 0.3333, 0.0, 0.1188], ["C", 0.1667, 0.1667, 0.1188], ["C", 0.3333, 0.5, 0.1188], ["C", 0.5, 0.8333, 0.1188], ["C", 0.5, 0.3333, 0.1188], ["C", 0.6667, 0.6667, 0.1188], ["C", 0.8333, 0.0, 0.1188], ["C", 0.6667, 0.1667, 0.1188], ["C", 0.8333, 0.5, 0.1188], ["C", 0.0, 0.8333, 0.1188], ["C", 0.0, 0.3333, 0.1188], ["Si", 0.1667, 0.6667, 0.1583], ["Si", 0.3333, 0.0, 0.1583], ["Si", 0.1667, 0.1667, 0.1583], ["Si", 0.3333, 0.5, 0.1583], ["Si", 0.5, 0.8333, 0.1583], ["Si", 0.5, 0.3333, 0.1583], ["Si", 0.6667, 0.6667, 0.1583], ["Si", 0.8333, 0.0, 0.1583], ["Si", 0.6667, 0.1667, 0.1583], ["Si", 0.8333, 0.5, 0.1583], ["Si", 0.0, 0.8333, 0.1583], ["Si", 0.0, 0.3333, 0.1583], ["C", 1.0, 0.5, 0.1714], ["C", 0.1667, 0.8333, 0.1714], ["C", 0.0, 0.0, 0.1714], ["C", 0.1667, 0.3333, 0.1714], ["C", 0.3333, 0.6667, 0.1714], ["C", 0.3333, 0.1667, 0.1714], ["C", 0.5, 0.5, 0.1714], ["C", 0.6667, 0.8333, 0.1714], ["C", 0.5, 1.0, 0.1714], ["C", 0.6667, 0.3333, 0.1714], ["C", 0.8333, 0.6667, 0.1714], ["C", 0.8333, 0.1667, 0.1714], ["Si", 1.0, 0.5, 0.2111], ["Si", 0.1667, 0.8333, 0.2111], ["Si", 0.0, 0.0, 0.2111], ["Si", 0.1667, 0.3333, 0.2111], ["Si", 0.3333, 0.6667, 0.2111], ["Si", 0.3333, 0.1667, 0.2111], ["Si", 0.5, 0.5, 0.2111], ["Si", 0.6667, 0.8333, 0.2111], ["Si", 0.5, 1.0, 0.2111], ["Si", 0.6667, 0.3333, 0.2111], ["Si", 0.8333, 0.6667, 0.2111], ["Si", 0.8333, 0.1667, 0.2111], ["C", 0.1667, 0.6667, 0.2243], ["C", 0.3333, 0.0, 0.2243], ["C", 0.1667, 0.1667, 0.2243], ["C", 0.3333, 0.5, 0.2243], ["C", 0.5, 0.8333, 0.2243], ["C", 0.5, 0.3333, 0.2243], ["C", 0.6667, 0.6667, 0.2243], ["C", 0.8333, 0.0, 0.2243], ["C", 0.6667, 0.1667, 0.2243], ["C", 0.8333, 0.5, 0.2243], ["C", 0.0, 0.8333, 0.2243], ["C", 0.0, 0.3333, 0.2243], ["H", 0.1667, 0.6667, 0.2467], ["H", 0.3333, 0.0, 0.2467], ["H", 0.1667, 0.1667, 0.2467], ["H", 0.3333, 0.5, 0.2467], ["H", 0.5, 0.8333, 0.2467], ["H", 0.5, 0.3333, 0.2467], ["H", 0.6667, 0.6667, 0.2467], ["H", 0.8333, 0.0, 0.2467], ["H", 0.6667, 0.1667, 0.2467], ["H", 0.8333, 0.5, 0.2467], ["H", 0.0, 0.8333, 0.2467], ["H", 0.0, 0.3333, 0.2467], ["O", 0.7157, 0.5298, 0.7206], ["O", 0.3426, 0.4719, 0.7054], ["Sc", 0.457, 0.3548, 0.8156], ["Sc", 0.8726, 0.5693, 0.6918], ["Sc", 0.669, 0.5465, 0.7595], ["O", 0.8035, 0.7595, 0.7638], ["O", 0.5282, 0.6122, 0.7493], ["Sc", 0.3702, 0.003, 0.6329], ["Sc", 0.5092, 0.8302, 0.679], ["O", 0.3171, 0.0698, 0.7105], ["O", 0.8289, 0.6744, 0.608], ["O", 0.3134, 0.1581, 0.9658], ["B", 0.7285, 0.996, 0.9517], ["B", 0.3271, 0.6997, 0.8268], ["O", 0.1636, 0.5001, 0.6593], ["Sc", 0.8601, 0.9758, 0.6882], ["O", 0.5258, 0.9724, 0.7122], ["Sc", 0.3354, 0.0177, 0.941], ["O", 0.5005, 0.549, 0.9028], ["B", 0.8433, 0.413, 0.9517], ["O", 0.4942, 0.4931, 0.9651], ["O", 0.9891, 0.7756, 0.7116], ["O", 0.147, 0.9886, 0.9224], ["O", 0.5419, 0.1303, 0.7482], ["O", 0.8096, 0.1318, 0.9661], ["Sc", 0.3056, 0.1073, 0.7565], ["O", 0.3139, 0.6484, 0.6097], ["O", 0.3135, 0.3191, 0.6561], ["O", 0.0079, 0.5029, 0.7167], ["O", 0.6609, 0.7908, 0.7047], ["O", 0.5421, 0.5868, 0.821], ["Sc", 0.4432, 0.3323, 0.8993], ["O", 0.1804, 0.9939, 0.6482], ["O", 0.3911, 0.6724, 0.8018], ["O", 0.8306, 0.1805, 0.6076], ["O", 0.7013, 0.0087, 0.9249], ["B", 0.4299, 0.5677, 0.8043], ["O", 0.5169, 0.8971, 0.76], ["O", 0.856, 0.3784, 0.6726], ["B", 0.0671, 0.5617, 0.7424], ["O", 0.0224, 0.7039, 0.6601], ["O", 0.6891, 0.9842, 0.6648], ["O", 0.4949, 0.3344, 0.6905], ["O", 0.351, 0.1714, 0.6101], ["O", 0.5212, 0.1602, 0.6574], ["O", 0.011, 0.6223, 0.7601], ["Sc", 0.9986, 0.8273, 0.6306], ["O", 0.1738, 0.3253, 0.6097], ["Sc", 0.8327, 0.3394, 0.6317], ["Sc", 0.274, 0.7568, 0.777], ["O", 0.9646, 0.1765, 0.6598], ["O", 0.6389, 0.4019, 0.7916], ["Sc", 0.1674, 0.665, 0.6387], ["O", 0.2692, 0.3123, 0.9155], ["O", 0.6895, 0.1765, 0.8789], ["O", 0.6695, 0.8319, 0.6078], ["O", 0.3513, 0.655, 0.8516], ["O", 0.3309, 0.8367, 0.6612], ["O", 0.5028, 0.5018, 0.6107], ["O", 0.1685, 0.8405, 0.9657], ["Sc", 0.6697, 0.6746, 0.6349], ["O", 0.497, 0.0216, 0.9644], ["O", 0.3694, 0.3038, 0.743], ["Sc", 0.2796, 0.2521, 0.7018], ["O", 0.6714, 0.3418, 0.6103], ["O", 0.6821, 0.866, 0.9655], ["Sc", 0.0074, 0.8111, 0.752], ["Sc", 0.559, 0.5565, 0.6973], ["Sc", 0.3224, 0.4948, 0.6362], ["B", 0.525, 0.9948, 0.7403], ["Sc", 0.4765, 0.5772, 0.8635], ["O", 0.7067, 0.3399, 0.9657], ["O", 0.6642, 0.1636, 0.8265], ["Sc", 0.8016, 0.0103, 0.6309], ["O", 0.0935, 0.2577, 0.7268], ["O", 0.0833, 0.0623, 0.689], ["Sc", 0.029, 0.3648, 0.6876], ["O", 0.5081, 0.9949, 0.6075], ["O", 0.4996, 0.6494, 0.6596], ["Sc", 0.9974, 0.8281, 0.9463], ["O", 0.8486, 0.8582, 0.6528], ["O", 0.1772, 0.3368, 0.9656], ["O", 0.2246, 0.8943, 0.7613], ["O", 0.9952, 0.5016, 0.6098], ["Sc", 0.5923, 0.2011, 0.7894], ["O", 0.48, 0.1754, 0.9154], ["O", 0.838, 0.6673, 0.9659], ["Sc", 0.1511, 0.1632, 0.9427], ["Sc", 0.67, 0.1802, 0.9249], ["Sc", 0.3609, 0.5096, 0.9409], ["Sc", 0.1519, 0.9126, 0.6876], ["Sc", 0.3108, 0.4555, 0.7467], ["O", 0.9953, 0.0089, 0.6087], ["Sc", 0.5236, 0.171, 0.6992], ["O", 0.9725, 0.4898, 0.9658], ["O", 0.9937, 0.9924, 0.9668], ["O", 0.8701, 0.0299, 0.7313], ["Sc", 0.135, 0.1577, 0.6406], ["O", 0.0876, 0.0515, 0.7508], ["O", 0.4374, 0.3687, 0.8576], ["B", 0.0189, 0.1148, 0.7367], ["O", 0.3978, 0.1602, 0.7969], ["O", 0.335, 0.6508, 0.964], ["O", 0.1716, 0.8241, 0.6084], ["O", 0.1981, 0.5731, 0.7514], ["B", 0.6771, 0.1692, 0.8531], ["O", 0.3471, 0.433, 0.7925], ["O", 0.6868, 0.5382, 0.6618], ["Sc", 0.5146, 0.3368, 0.6449], ["O", 0.8346, 0.3823, 0.9243], ["O", 0.2522, 0.7634, 0.8187], ["Sc", 0.6754, 0.8291, 0.7457]]}, "definitions": "The barrier for holes is the channel's valence edge less the insulator's, and that for electrons is the insulator's conduction edge less the channel's. By our own rule, the glass's valence edge passes over one filled level for every 20 anions, which in oxides usually puts it 0.2 to 0.7 eV under the highest, and with nitrogen can put it further. Its conduction edge passes over up to as many empty levels that are spread over fewer than ten atoms.", "run_times": ["r²SCAN and HSE06 on the channel's crystal (8 atoms): 8 s on 16 vCPUs (Intel Xeon).", "melt, quench and vibrations of the glass with PET-MAD, 6 runs (110 atoms): 2,205 to 3,128 s each on 4 vCPUs (AMD EPYC).", "r²SCAN relaxation of the glass in the DFT code, 6 runs (110 atoms): 104 to 653 s each on 16 vCPUs (AMD EPYC, Intel Xeon).", "levels of the glass in the DFT code, once with HSE06 and twice with dielectric-dependent PBE0, 6 runs (110 atoms): 317 to 787 s each on 16 vCPUs (AMD EPYC, Intel Xeon).", "melt and quench of the insulator on the channel with PET-MAD, 10 runs (280 atoms): 692 to 1,556 s each on 16 vCPUs (AMD EPYC, Intel Xeon).", "r²SCAN relaxation of the stack in the DFT code, 10 runs (376 atoms): 175 to 470 s each on 16 vCPUs (Intel Xeon)."]}